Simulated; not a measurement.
{"formula": "Sr3Al2WO9", "space_group": "P-3m1", "property": "band gap under pressure", "method": {"name": "r²SCAN, from cells of slightly less and more volume with the shape and atoms relaxed, at 0 K", "program": "dft", "known_error": "In our tests of r²SCAN on nine mostly stiff crystals without moments, the gap's dE/d ln V was on average 1.0 eV from the measured one and its dE/dP 7 meV per GPa, though a soft crystal's error per GPa can be many times that."}, "notes": ["The slopes leave out spin–orbit coupling, which can change them.", "The remaining notes are on the crystal's structure and ground state.", "The gap in r²SCAN is typically 20 to 30% too narrow, by our tests.", "With spin–orbit coupling a gap in r²SCAN is usually too narrow, so it needn't be nearer the real one than the gap without."], "values": {"gap_slope_with_pressure_meV_per_GPa": -7.4, "gap_slope_with_log_volume_eV": 1.31, "least_direct_gap_slope_with_log_volume_eV": 1.3, "hydrostatic_bulk_modulus_GPa": 176}, "structure": {"cell": {"a": 5.426, "c": 6.684}, "sites": [["Sr", "1a", 0, 0, 0], ["Sr", "2d", "1/3", "2/3", 0.3143], ["Al", "2d", "1/3", "2/3", 0.8522], ["W", "1b", 0, 0, 0.5], ["O", "3e", 0.5, 0, 0], ["O", "6i", 0.1669, 0.8331, 0.6651]], "relaxed_in": "r²SCAN", "starting_structure": "a calculated one from the Alexandria database"}, "ground_state": {"method": "r²SCAN", "program": "dft", "energy_above_hull_meV_per_atom": 0, "band_gap_eV": 2.48, "band_gap_with_spin_orbit_eV": 2.37, "magnetic_order": "none"}, "notes_on_the_results": {"notes": ["With 2% less and more volume (steps of 0.02 in ln V), and the shape and atoms relaxed, the pressure changes by +3.69 and −3.36 GPa, which is a bulk modulus of 176 GPa. Each 1% of volume changes a by 0.33% and c by 0.33%.", "The r²SCAN gap changes by −23 meV when squeezed and by +29 meV when stretched, so dE/d ln V is 1.31 eV and dE/dP is −7.4 meV per GPa.", "The least direct gap changes by −23 meV when squeezed and by +29 meV when stretched, so its dE/d ln V is 1.30 eV and its dE/dP is −7.3 meV per GPa."]}, "run_times": {"this_property": ["r²SCAN relaxation in a fixed cell, 5 runs (15 atoms, 288 k-points): from 9 s (3 steps) to 13 s (4 steps) on 16 vCPUs (AMD EPYC), summing to 56 s.", "r²SCAN single point with band energies, 3 runs (15 atoms, 72 k-points, bands at 44 k-points): 11 s each on 4 vCPUs (AMD EPYC), summing to 33 s.", "Together these used 17 vCPU-minutes."]}}